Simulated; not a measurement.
{"material": "amorphous SiO₂/largely crystalline HfO₂ with an oxide layer of 50% Hg and 50% Lu", "family": "dipole layers between amorphous silica and largely crystalline hafnia", "design": {"dopant": "Lu", "codopant": "Hg", "share": 50}, "added_cations_1e14_per_cm2": {"Hg": 3.63, "Lu": 3.63}, "method": "Learned potentials made this structure. NEP89 quenched the two films, and PET-MAD relaxed them, and then, with every mass set to 25 u, melted the middle of the stack at 5000 K, held it at 3200 K for 4.5 ps, cooled it to 1400 K in 9 ps and then to 100 K, and relaxed it. r²SCAN at 500 eV (PAW, Γ point, dipole correction) then relaxed it for up to 12 steps, towards 0.12 eV/Å. Atoms tagged 0 stayed where the potentials put them, and those tagged 2 moved as one body. The undoped stacks' and crystalline oxides' values were calculated beforehand in the DFT code, with the same PAW files. A threshold shift is the vacuum step of a blank, which is the same stack with a layer of HfO₂, less this stack's.", "check_against_measurements": "This method missed its check: for six elements, differences between mean shifts were 0.32 V off, where 0.25 was allowed and predicting no change gives 0.44. That supports a large change's direction, and not its size. The other quantities are unchecked. No measured shift was compared for Hg. No measured shift was compared for Lu.", "limits": "There is no silicon channel, gate metal or fixed charge, and the layer was put at the interface by hand. The potentials have no explicit long-range electrostatics. PET-MAD's energies favour large dipoles more than r²SCAN's do, so it probably exaggerates differences between layers. The slab's free faces can set its gap. The melt's height is fixed by an assumed volume for each oxide, which the added thickness mostly repeats.", "note": "This is one small glass. Its step scatters from glass to glass by 0.6 to 1.2 V, depending on the layer, so only the mean of many is a prediction. A state's shares are as the DFT code divides it among the atoms, and another division would give other shares.", "zero_of_the_shifts": "The blank only adds HfO₂ to HfO₂, which should shift nothing, yet its vacuum step lies 0.26 ± 0.05 V from that of the stack with no layer, for an unknown cause. So the zero of these shifts is unsure by about that much, and those from the blank were mostly more negative than the measured ones.", "left_out_of_the_mean_because": "the gap was under 0.2 eV", "r2SCAN": {"vacuum_step_hafnia_less_silica_eV": -1.965, "slab_gap_eV": 0.088, "highest_filled_state_shares": {"O": 0.88, "Si": 0.04, "Hf": 0.01, "Lu": 0.01, "Hg": 0.07}, "lowest_empty_state_shares": {"O": 0.54, "Si": 0.01, "Hf": 0.01, "Lu": 0.01, "Hg": 0.42}, "threshold_shift_V": 0.504, "largest_force_left_eV_per_angstrom": 0.21, "dopants": {"Hg": {"effective_coordination_number": 2.69, "oxygen_bond_angstrom": 2.177, "share_of_its_oxygens_on_Si": 0.11, "share_of_its_oxygens_on_Hf": 0.67}, "Lu": {"effective_coordination_number": 4.99, "oxygen_bond_angstrom": 2.187, "share_of_its_oxygens_on_Si": 0.39, "share_of_its_oxygens_on_Hf": 0.56}}, "Si_O_Si_bridges": 45, "oxygens_on_one_Si": 6, "O_O_bonds": 0}, "structure_from_the_learned_potentials": {"cell_angstrom": [10.5, 10.5, 29.0], "elements": "O Si O O O O O O O O O O O Si Si Si O O Si Si O O O O Si Si O Si Si O Si O Si O O O O Si O Si Si O O O Si O O O O O Si O O O O O O O Si O Si O Si O O Si Si Si Si O O O Hf O O Hf Hf O O O O O O O O O O O O Hf O O O Hf O Hf O O O O O O Hf O Hf O O Hf Hf Hf O O Hf O O O Hf Hf O O O O Hf O Hf Hf O Hf O Hf O Hf O O Hf Hf O O O Hf O O O Hf O O O O Lu O O O O Hg Lu Hg Hg Hg O Lu O Lu", "tags": "011001110001000011001101111100011001001110000010100101100001111000110011111211222221112122211112112122211122112122221122112121221122211222111212111111111111111111", "positions_angstrom": [[9.02, 7.674, 6.09], [8.346, 7.835, 12.188], [3.25, 6.544, 10.651], [6.569, 7.898, 8.7], [5.704, 0.952, 7.742], [3.333, 8.677, 12.164], [7.196, 6.752, 12.482], [2.582, 1.919, 9.33], [7.184, 9.766, 6.152], [5.627, 4.313, 5.524], [6.888, 3.154, 7.409], [0.784, 2.641, 11.054], [9.786, 10.264, 6.05], [10.114, 6.482, 6.428], [3.222, 9.884, 6.37], [6.782, 3.162, 5.781], [9.799, 7.146, 12.671], [1.905, 6.61, 12.915], [4.653, 4.762, 6.79], [9.652, 3.538, 6.065], [5.716, 6.158, 10.406], [0.698, 6.5, 10.542], [3.261, 10.345, 7.922], [5.854, 2.322, 9.787], [5.965, 5.823, 11.963], [2.044, 6.109, 9.705], [1.76, 10.007, 10.292], [0.525, 6.225, 12.132], [9.175, 4.836, 8.687], [6.327, 1.685, 5.29], [5.993, 0.391, 6.218], [6.966, 10.328, 10.073], [2.216, 9.855, 11.867], [0.166, 2.249, 5.923], [3.303, 5.57, 6.365], [0.141, 4.71, 12.477], [5.41, 5.811, 7.756], [2.508, 6.942, 6.782], [4.322, 0.068, 10.251], [3.936, 1.874, 12.544], [7.624, 8.981, 9.392], [2.224, 7.022, 8.375], [3.272, 8.268, 6.29], [9.987, 6.098, 8.02], [8.67, 9.215, 6.581], [1.891, 0.118, 5.749], [8.387, 8.214, 10.618], [4.352, 3.371, 7.626], [5.526, 1.408, 12.112], [10.084, 5.055, 5.618], [0.534, 0.724, 6.453], [9.507, 4.255, 10.161], [1.067, 7.062, 6.071], [2.93, 0.656, 12.471], [6.249, 4.29, 12.113], [8.748, 9.251, 8.202], [8.274, 3.358, 5.209], [9.363, 3.619, 7.648], [5.638, 2.512, 8.215], [3.358, 3.068, 11.568], [5.67, 0.809, 10.486], [4.642, 6.437, 12.791], [10.0, 3.518, 11.531], [4.597, 10.316, 5.65], [0.81, 0.624, 8.082], [6.348, 6.304, 8.956], [2.215, 3.045, 10.395], [3.295, 7.084, 12.157], [2.168, 0.381, 8.972], [7.698, 5.417, 8.951], [8.31, 9.013, 13.258], [2.109, 4.483, 9.589], [7.365, 2.413, 18.394], [0.535, 1.215, 19.657], [4.089, 6.151, 19.298], [2.078, 0.938, 23.358], [2.257, 0.12, 19.637], [1.78, 6.759, 18.563], [3.827, 7.336, 23.79], [3.827, 10.143, 23.731], [7.326, 10.145, 23.738], [7.329, 2.087, 23.789], [3.828, 4.894, 23.736], [7.376, 9.016, 20.149], [4.034, 0.939, 19.582], [3.752, 3.784, 20.157], [9.068, 4.941, 21.782], [0.239, 3.186, 16.054], [9.076, 7.662, 21.975], [9.077, 0.94, 23.361], [5.576, 10.189, 21.777], [9.459, 0.059, 15.208], [8.901, 9.275, 18.056], [3.672, 7.925, 18.409], [7.49, 6.824, 16.66], [2.078, 6.188, 23.363], [8.945, 3.904, 18.108], [5.581, 8.633, 18.213], [9.067, 10.189, 21.777], [9.149, 1.414, 18.061], [7.326, 4.896, 23.744], [5.577, 4.94, 21.782], [5.579, 0.939, 23.362], [7.347, 1.073, 19.948], [5.53, 4.752, 19.611], [3.783, 8.959, 20.166], [3.827, 2.084, 23.788], [0.328, 3.525, 22.263], [0.345, 2.667, 18.047], [2.244, 5.052, 19.655], [2.075, 4.936, 21.78], [0.285, 9.156, 20.096], [3.83, 8.774, 22.26], [2.078, 2.41, 21.971], [5.578, 7.661, 21.977], [2.075, 10.185, 21.775], [2.252, 2.637, 15.51], [8.925, 5.091, 19.689], [0.325, 10.144, 23.728], [0.328, 7.336, 23.788], [0.454, 7.366, 15.98], [2.233, 9.354, 18.078], [0.328, 8.773, 22.259], [1.316, 1.758, 14.166], [7.328, 3.53, 22.266], [9.186, 0.03, 19.662], [7.329, 7.338, 23.791], [3.828, 3.525, 22.262], [0.34, 4.081, 20.037], [7.534, 7.727, 18.389], [0.329, 2.085, 23.788], [9.076, 6.19, 23.366], [5.58, 2.412, 21.977], [9.436, 6.77, 18.833], [5.7, 10.331, 19.536], [5.579, 6.189, 23.366], [9.078, 2.413, 21.975], [0.326, 4.894, 23.734], [0.946, 9.509, 12.792], [1.742, 5.902, 16.459], [7.334, 3.671, 20.165], [2.078, 7.659, 21.973], [7.855, 2.742, 15.342], [7.327, 8.779, 22.263], [4.2, 2.403, 14.07], [2.464, 4.626, 15.202], [6.119, 4.796, 14.728], [3.4, 7.074, 16.494], [9.766, 2.052, 14.46], [7.059, 6.134, 19.552], [5.899, 3.755, 17.98], [9.001, 2.719, 12.507], [6.275, 0.78, 17.692], [6.008, 8.988, 14.518], [10.222, 8.829, 14.25], [4.853, 6.054, 15.499], [7.905, 4.829, 16.087], [7.624, 0.13, 16.182], [1.75, 4.338, 17.867], [0.3, 8.256, 18.055], [1.946, 1.685, 17.308], [6.399, 3.007, 13.675]]}, "structure_after_r2SCAN": {"cell_angstrom": [10.5, 10.5, 29.0], "elements": "O Si O O O O O O O O O O O Si Si Si O O Si Si O O O O Si Si O Si Si O Si O Si O O O O Si O Si Si O O O Si O O O O O Si O O O O O O O Si O Si O Si O O Si Si Si Si O O O Hf O O Hf Hf O O O O O O O O O O O O Hf O O O Hf O Hf O O O O O O Hf O Hf O O Hf Hf Hf O O Hf O O O Hf Hf O O O O Hf O Hf Hf O Hf O Hf O Hf O O Hf Hf O O O Hf O O O Hf O O O O Lu O O O O Hg Lu Hg Hg Hg O Lu O Lu", "tags": "011001110001000011001101111100011001001110000010100101100001111000110011111211222221112122211112112122211122112122221122112121221122211222111212111111111111111111", "positions_angstrom": [[9.02, 7.674, 6.09], [8.391, 7.927, 12.101], [3.258, 6.68, 10.657], [6.569, 7.898, 8.7], [5.704, 0.952, 7.742], [3.513, 8.754, 12.241], [7.252, 6.848, 12.415], [2.572, 1.919, 9.386], [7.184, 9.766, 6.152], [5.627, 4.313, 5.524], [6.888, 3.154, 7.409], [0.9, 2.79, 11.21], [9.786, 10.264, 6.05], [10.114, 6.482, 6.428], [3.222, 9.884, 6.37], [6.782, 3.162, 5.781], [9.86, 7.346, 12.662], [1.965, 6.727, 12.93], [4.653, 4.762, 6.79], [9.652, 3.538, 6.065], [5.691, 6.178, 10.388], [0.728, 6.538, 10.558], [3.261, 10.345, 7.922], [5.91, 2.342, 9.779], [6.021, 5.882, 11.918], [2.084, 6.149, 9.719], [1.909, 10.042, 10.338], [0.576, 6.37, 12.15], [9.175, 4.836, 8.687], [6.327, 1.685, 5.29], [5.993, 0.391, 6.218], [7.056, 10.347, 10.058], [2.475, 9.988, 11.888], [0.166, 2.249, 5.923], [3.303, 5.57, 6.365], [0.125, 4.871, 12.545], [5.41, 5.811, 7.756], [2.508, 6.942, 6.782], [4.454, 0.086, 10.369], [4.22, 2.011, 12.541], [7.633, 8.985, 9.353], [2.224, 7.022, 8.375], [3.272, 8.268, 6.29], [9.987, 6.098, 8.02], [8.67, 9.215, 6.581], [1.891, 0.118, 5.749], [8.467, 8.23, 10.544], [4.352, 3.371, 7.626], [5.778, 1.484, 12.112], [10.084, 5.055, 5.618], [0.534, 0.724, 6.453], [9.565, 4.296, 10.165], [1.067, 7.062, 6.071], [3.229, 0.757, 12.555], [6.339, 4.354, 12.078], [8.748, 9.251, 8.202], [8.274, 3.358, 5.209], [9.363, 3.619, 7.648], [5.638, 2.512, 8.215], [3.535, 3.127, 11.545], [5.813, 0.848, 10.509], [4.714, 6.467, 12.754], [10.073, 3.655, 11.544], [4.597, 10.316, 5.65], [0.81, 0.624, 8.082], [6.348, 6.304, 8.956], [2.322, 3.084, 10.442], [3.375, 7.175, 12.161], [2.168, 0.381, 8.972], [7.698, 5.417, 8.951], [8.264, 9.194, 13.098], [2.195, 4.527, 9.652], [7.983, 3.319, 17.626], [1.104, 2.186, 19.335], [4.763, 7.063, 18.789], [2.741, 1.901, 22.811], [2.85, 1.084, 18.992], [2.442, 7.592, 18.001], [4.49, 8.3, 23.243], [4.49, 11.106, 23.184], [7.989, 11.108, 23.191], [7.992, 3.05, 23.242], [4.491, 5.857, 23.189], [8.001, 9.916, 19.579], [4.66, 1.862, 19.073], [4.431, 4.698, 19.627], [9.731, 5.904, 21.235], [0.96, 4.052, 15.746], [9.739, 8.625, 21.428], [9.74, 1.903, 22.814], [6.239, 11.152, 21.23], [9.79, 0.592, 14.761], [9.605, 10.213, 17.541], [4.331, 8.799, 17.841], [8.479, 8.02, 15.946], [2.741, 7.151, 22.816], [9.602, 4.893, 17.532], [6.25, 9.489, 17.565], [9.73, 11.152, 21.23], [9.855, 2.343, 17.541], [7.988, 5.859, 23.197], [6.24, 5.903, 21.234], [6.242, 1.902, 22.815], [7.946, 1.972, 19.235], [6.191, 5.633, 19.089], [4.477, 9.864, 19.563], [4.49, 3.048, 23.241], [0.991, 4.488, 21.716], [0.955, 3.621, 17.793], [2.956, 5.996, 19.177], [2.738, 5.899, 21.233], [0.99, 10.114, 19.524], [4.492, 9.737, 21.713], [2.741, 3.373, 21.424], [6.241, 8.624, 21.43], [2.738, 11.148, 21.228], [2.913, 3.21, 15.325], [9.534, 6.011, 19.169], [0.988, 11.107, 23.181], [0.991, 8.3, 23.241], [0.976, 7.951, 15.626], [2.902, 10.198, 17.476], [0.991, 9.736, 21.712], [1.834, 2.247, 14.134], [7.991, 4.493, 21.718], [9.84, 0.994, 19.142], [7.992, 8.301, 23.244], [4.491, 4.488, 21.715], [0.963, 5.017, 19.497], [8.234, 8.703, 17.919], [0.992, 3.048, 23.24], [9.739, 7.154, 22.819], [6.243, 3.375, 21.43], [10.056, 7.74, 18.423], [6.276, 11.25, 18.993], [6.242, 7.152, 22.819], [9.741, 3.376, 21.427], [0.989, 5.858, 23.187], [1.162, 9.696, 12.775], [2.356, 6.531, 16.007], [7.996, 4.591, 19.588], [2.74, 8.622, 21.426], [8.387, 3.308, 15.45], [7.99, 9.742, 21.716], [4.604, 2.657, 14.012], [3.315, 5.168, 14.93], [6.801, 5.129, 14.557], [4.043, 7.708, 15.972], [10.33, 2.674, 14.434], [7.678, 7.033, 18.865], [6.512, 4.693, 17.408], [9.055, 2.929, 12.581], [6.71, 1.665, 17.065], [6.7, 8.816, 14.665], [10.318, 9.128, 14.147], [5.387, 6.347, 15.218], [8.579, 5.795, 15.624], [8.079, 0.831, 15.795], [2.533, 5.103, 17.467], [0.982, 9.108, 17.574], [2.55, 2.411, 17.208], [6.912, 3.178, 13.592]]}, "run_times": ["melt and quench of 2 cells with the learned potential PET-MAD, 64 runs (162 atoms): 2,402 to 5,779 s each on 4 vCPUs (AMD EPYC, Intel Xeon).", "r²SCAN relaxation, 122 runs (162 atoms): 155 to 1,559 s each on 16 vCPUs (AMD EPYC, Intel Xeon).", "HSE06 single point, 3 runs (162 atoms): 502 to 911 s each on 16 vCPUs (AMD EPYC, Intel Xeon)."]}